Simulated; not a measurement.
{"formula": "YbRhO3", "space_group": "Cmcm", "property": "magnetic ground state among collinear orders", "method": {"name": "r²SCAN", "program": "dft", "known_error": "On compounds of Ce, Yb and the actinides in our tests, it told rightly whether a magnet has a net moment or is an antiferromagnet in 29 of 41, and gave moments to 30 of 43 that have no magnetic order. Its competing phases and elements may have used any of our builds. Put on one zero, their energies agreed within 0.13 meV per atom in nine of ten, but about one magnetic run in fifty ended in another state."}, "notes": ["The moments are spins alone, and a site's is that within a sphere whose radius is about 0.4 of its atom's shortest bond.", "The values with spin–orbit coupling rest on a further run, with no atom moved and the spins started along c. All the others leave it out.", "r²SCAN binds trivalent Yb too weakly, by about 0.6 eV for each Yb atom beyond its usual error, and divalent YbCl₂ by 0.4, in our tests against measurement. It also puts Yb's filled 4f levels too high, which narrows the gap of a compound of divalent Yb or closes it.", "r²SCAN can give a metal moments that are too large, or that the real one lacks, and can choose the wrong order."], "caution": "Some of these results are doubtful; see the notes after them.", "values": {"magnetic_order": "antiferromagnetic", "kind_of_order_is_decided_in_this_method": false, "net_moment_μB_per_formula_unit": 0.0, "site_moments_μB": {"Yb": [0.82, -0.82]}, "with_spin_orbit": {"sizes_of_spin_moments_μB": {"Yb": 0.74}}, "without_it_on_the_same_k_points": {"sizes_of_spin_moments_μB": {"Yb": 0.82}}, "list_of_orders": [{"order": "parallel spins with another filling of the orbitals", "energy_meV_per_magnetic_atom": -78}, {"order": "the ground state's order (spins opposed in none of the Yb–Yb pairs at 3.16 Å, none at 3.94 Å and all at 5.04 Å)", "energy_meV_per_magnetic_atom": -75}, {"order": "spins opposed in half of the Yb–Yb pairs at 3.16 Å, 1/4 at 3.94 Å and 3/4 at 5.04 Å", "energy_meV_per_magnetic_atom": -75}, {"order": "spins opposed in all of the Yb–Yb pairs at 3.16 Å, half at 3.94 Å and half at 5.04 Å", "energy_meV_per_magnetic_atom": -74}, {"order": "parallel spins", "energy_meV_per_magnetic_atom": 0}]}, "structure": {"cell": {"a": 3.166, "b": 9.566, "c": 7.209}, "sites": [["Yb", "4c", 0, 0.2492, 0.25], ["Rh", "4a", 0, 0, 0], ["O", "4c", 0, 0.9088, 0.25], ["O", "8f", 0, 0.3646, 0.5515]], "relaxed_in": "r²SCAN", "starting_structure": "a calculated one from the Open Quantum Materials Database"}, "ground_state": {"method": "r²SCAN", "program": "dft", "energy_above_hull_meV_per_atom": 23}, "notes_on_the_results": {"notes": ["By their coarse meshes of k-points, the list's energies can be several meV off.", "The crystal lies 23 meV per atom above another structure of this formula, one built by analogy with a form of TmRhO₃, in space group Pnma.", "The magnetic order is undecided, since the states that were compared may fill their orbitals differently. The values are for the one that ends lowest. Spins are parallel out to 3.94 Å, and opposed in all of the Yb–Yb pairs at 5.04 Å and in 1/3 at 5.97 Å. The spins form alternating (010) layers, 4.8 Å apart.", "This is the lowest state found from 12 collinear starts. The list's distances and energies, per Yb, are from rougher runs with fewer k-points, on the structure relaxed from parallel spins. With the two compared states relaxed and with the full k-points, this state lies 66 meV per Yb below the state that is the list's zero. The list leaves out further states, from −74 up.", "In our runs on such 4f spins, the parallel order and the best opposed one mostly lie within a few meV, so a difference this large probably comes from another filling of the 4f orbitals. So the order is in doubt.", "With an open 4f shell on Yb, the crystal may really have a gap: in our tests r²SCAN left none in NaYbS₂, to which HSE06 gave 2.2 eV."]}}